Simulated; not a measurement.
{"material": "amorphous C₈₂Si₁₈ at 2.931 g/cm³", "family": "covalent amorphous films", "design": {"base": "C", "second": "Si", "second_percent": 18, "third": null, "third_percent": 0, "fourth": null, "fourth_percent": 0, "packing": 98}, "nominal_atomic_percent": {"C": 82.0, "Si": 18.0}, "method": "One cell of this glass, which learned potentials quenched from the melt and DFT then relaxed. One cell's values scatter about the glass's. Springs hindered gas molecules from forming while it was hot, and where there is Si they also hinder any O from bonding to C or H. The density is an input. So fast a quench leaves far more dangling bonds than a real film has, and the composition may really crystallise or unmix. VASP then calculated the cells in r²SCAN+rVV10 at one k-point, without spin. A cell counts as relaxed if no force is over 0.15 eV/Å. A learned potential proposes how the ions follow a strain or a field, and directions in which it slides are pinned. That can leave one cell's modulus a fifth too high. The moduli are Voigt's averages, an upper bound. Neighbours are counted within 0.4 Å of the sum of their covalent radii but not across four-membered rings, and their means are over the atoms other than hydrogen. The mean bond length averages each kind of bond's median, and leaves out bonds to hydrogen. The formation energy is from the elements' crystals and molecules, whose runs had their own cutoff and k-meshes, with no correction. The electrons' responses are plain r²SCAN's. The spectrum is of independent electrons on a finer mesh, with the empty bands raised by HSE06's shift. The index is at 633 nm, from ε∞ in a finite field, with that spectrum's dispersion. A defect's absorption can pull a cell's index below √ε∞.", "check_against_measurements": {"summary": "Against measurements on deposited films, at their measured densities, this method's mean error, and its root-mean-square error in a change, were: Young's modulus 15% high and 31% (9 cases, and 4 with no value); index 31% high and 76% (10 cases, and 7 with no value); dielectric constant κ 4% low and 23% (13 cases, and 1 with no value). Over amorphous materials of all sorts, they were 1% high and 2% for 50 bond lengths, and 1% high and 13% for 53 coordination numbers. The index did no better than predicting no change. No formation energy or thermal conductivity was compared.", "properties": {"Young's modulus": {"bar": "missed, with an error in a change of 31%, against a bar of 22% and 143% for predicting no change", "least_change_taken_as_resolved": "37%"}, "dielectric constant κ": {"bar": "missed, with an error in a change of 23%, against a bar of 15% and 40% for predicting no change", "least_change_taken_as_resolved": "27%"}, "mean bond length": {"bar": "missed, with an error in a change of 2.7% among films, against a bar of 2% and 22% for predicting no change", "least_change_taken_as_resolved": "4%"}, "mean coordination number": {"bar": "missed, with an error in a change of 13% (15% among films), against a bar of 10% and 69% for predicting no change", "least_change_taken_as_resolved": "17%"}}, "failed": {"refractive index": "an error in a change of 76%, against a bar of 3.5% and 18% for predicting no change"}}, "atoms_in_the_cell": {"C": 82, "Si": 18}, "density_g_per_cm3": 2.931, "youngs_modulus_gpa": 368.642, "mean_coordination": 3.62, "mean_bond_length_angstrom": 1.652, "formation_energy_ev_per_atom": 0.569, "pressure_gpa": 9.672, "bulk_modulus_gpa": 258.814, "shear_modulus_gpa": 145.984, "failures": [], "structure_from_the_learned_potential": {"cubic_cell_side_angstrom": 9.452, "positions_angstrom": {"C": [[2.939, 9.278, 0.344], [8.866, 3.848, 5.482], [6.159, 2.474, 1.656], [3.626, 7.18, 6.019], [3.616, 3.747, 9.413], [8.436, 0.863, 6.397], [8.794, 7.46, 5.334], [1.386, 0.549, 6.759], [7.137, 1.235, 4.423], [8.183, 5.658, 1.354], [0.276, 6.727, 4.536], [2.574, 7.89, 4.0], [0.929, 0.571, 4.466], [2.581, 0.4, 8.639], [1.868, 2.138, 2.749], [0.677, 1.565, 3.535], [2.29, 4.759, 2.061], [6.03, 9.329, 6.199], [8.262, 2.657, 8.265], [4.348, 7.293, 1.784], [7.678, 5.565, 3.586], [1.186, 3.336, 8.904], [7.273, 6.27, 6.796], [7.881, 8.358, 4.753], [1.979, 3.811, 4.801], [1.603, 6.759, 7.264], [8.037, 2.66, 0.23], [2.329, 6.554, 8.477], [1.44, 6.036, 1.538], [2.917, 3.558, 7.12], [0.423, 3.704, 6.608], [6.957, 6.784, 3.08], [7.28, 7.861, 1.053], [1.723, 6.818, 4.74], [3.221, 0.796, 5.057], [4.359, 7.004, 7.182], [5.584, 2.074, 2.856], [5.924, 0.934, 3.7], [9.442, 6.38, 2.089], [4.033, 7.649, 4.633], [1.383, 6.229, 0.049], [1.988, 8.784, 1.283], [1.792, 3.755, 6.225], [7.09, 1.624, 0.718], [9.227, 7.938, 1.958], [4.72, 3.062, 3.606], [1.568, 3.457, 2.067], [8.935, 3.15, 1.13], [7.402, 0.145, 5.504], [8.644, 6.887, 6.667], [4.299, 3.522, 6.682], [8.256, 1.089, 7.979], [2.254, 6.939, 6.083], [7.404, 8.143, 3.43], [0.369, 0.599, 5.846], [0.587, 8.829, 1.304], [5.864, 4.645, 0.114], [8.441, 5.558, 9.37], [2.27, 9.395, 4.162], [7.103, 6.644, 1.623], [8.484, 3.433, 2.519], [9.423, 0.575, 8.795], [3.543, 0.638, 7.597], [3.516, 4.615, 1.174], [0.23, 6.577, 7.495], [2.794, 0.664, 6.444], [9.251, 0.387, 0.699], [7.585, 4.565, 2.286], [0.808, 3.326, 0.822], [2.552, 3.465, 8.509], [4.925, 3.661, 8.953], [6.847, 0.839, 8.771], [8.083, 0.674, 1.583], [0.131, 3.3, 7.915], [1.228, 0.454, 8.149], [6.931, 3.321, 7.396], [5.358, 3.013, 7.677], [7.828, 8.699, 2.101], [3.734, 6.621, 8.39], [6.28, 4.025, 1.536], [0.122, 6.139, 8.865], [9.222, 5.84, 3.511]], "Si": [[5.371, 1.093, 7.595], [7.142, 5.029, 8.247], [8.378, 1.739, 3.098], [4.775, 4.479, 2.488], [2.586, 7.372, 2.197], [4.553, 6.027, 0.451], [0.336, 3.984, 3.797], [6.054, 7.644, 7.108], [4.846, 9.387, 4.785], [7.289, 5.002, 5.333], [4.597, 9.021, 1.148], [3.079, 2.468, 4.187], [2.817, 0.592, 2.41], [5.001, 4.216, 5.135], [2.789, 5.251, 4.102], [5.032, 6.615, 3.34], [6.424, 8.575, 9.133], [7.633, 2.549, 5.796]]}}, "structure_relaxed_by_dft": {"cubic_cell_side_angstrom": 9.452, "positions_angstrom": {"C": [[2.948, 9.25, 0.317], [8.885, 3.855, 5.475], [6.171, 2.465, 1.627], [3.603, 7.176, 6.016], [3.618, 3.709, 9.445], [8.425, 0.904, 6.393], [8.775, 7.464, 5.337], [1.4, 0.586, 6.766], [7.143, 1.154, 4.369], [8.129, 5.681, 1.348], [0.257, 6.774, 4.495], [2.56, 7.91, 3.995], [0.924, 0.615, 4.484], [2.607, 0.426, 8.64], [1.922, 2.146, 2.725], [0.712, 1.631, 3.575], [2.232, 4.772, 2.025], [6.032, 9.344, 6.21], [8.271, 2.673, 8.253], [4.353, 7.279, 1.774], [7.664, 5.574, 3.58], [1.206, 3.31, 8.896], [7.255, 6.301, 6.805], [7.839, 8.342, 4.758], [2.103, 3.865, 4.815], [1.595, 6.787, 7.267], [8.048, 2.678, 0.221], [2.325, 6.543, 8.456], [1.406, 6.036, 1.509], [2.96, 3.535, 7.115], [0.464, 3.705, 6.588], [6.917, 6.784, 3.091], [7.295, 7.887, 1.053], [1.69, 6.862, 4.728], [3.223, 0.789, 5.058], [4.337, 6.994, 7.169], [5.61, 2.009, 2.793], [5.954, 0.849, 3.632], [9.429, 6.398, 2.079], [3.998, 7.638, 4.628], [1.356, 6.206, 0.034], [1.984, 8.777, 1.257], [1.849, 3.779, 6.229], [7.106, 1.627, 0.706], [9.228, 7.949, 1.975], [4.781, 2.976, 3.632], [1.516, 3.458, 2.101], [8.913, 3.216, 1.124], [7.394, 0.146, 5.503], [8.638, 6.904, 6.679], [4.355, 3.471, 6.689], [8.264, 1.114, 7.969], [2.219, 6.97, 6.078], [7.351, 8.145, 3.439], [0.359, 0.648, 5.856], [0.577, 8.82, 1.289], [5.839, 4.652, 0.154], [8.407, 5.573, 9.368], [2.262, 9.413, 4.162], [7.075, 6.667, 1.609], [8.446, 3.458, 2.505], [9.435, 0.593, 8.787], [3.565, 0.658, 7.596], [3.489, 4.598, 1.207], [0.213, 6.591, 7.504], [2.807, 0.69, 6.447], [9.25, 0.397, 0.692], [7.536, 4.579, 2.296], [0.802, 3.313, 0.815], [2.576, 3.425, 8.512], [4.93, 3.649, 9.002], [6.87, 0.846, 8.769], [8.095, 0.688, 1.571], [0.156, 3.31, 7.896], [1.243, 0.498, 8.15], [6.973, 3.323, 7.481], [5.395, 3.027, 7.747], [7.829, 8.712, 2.118], [3.718, 6.586, 8.381], [6.254, 4.033, 1.558], [0.108, 6.114, 8.855], [9.194, 5.869, 3.482]], "Si": [[5.386, 1.108, 7.598], [7.106, 5.053, 8.27], [8.392, 1.758, 3.103], [4.749, 4.431, 2.549], [2.583, 7.356, 2.178], [4.527, 6.003, 0.467], [0.338, 3.952, 3.737], [6.021, 7.655, 7.126], [4.84, 9.359, 4.781], [7.358, 5.048, 5.346], [4.586, 9.011, 1.17], [3.103, 2.468, 4.193], [2.773, 0.578, 2.393], [5.402, 3.741, 5.217], [2.64, 5.32, 3.929], [4.986, 6.583, 3.362], [6.425, 8.599, 9.163], [7.547, 2.585, 5.782]]}}, "run_times": ["melt and quenches on learned NEPs in LAMMPS, and an anneal on PET-MAD-S 1.6, 6 runs (100 atoms): 3,274 to 9,368 s each on 4 vCPUs (AMD EPYC, Intel Xeon).", "r²SCAN+rVV10 relaxation in VASP, 4 runs (100 atoms): 206 to 618 s each on 16 vCPUs (AMD EPYC, Intel Xeon).", "a step, with no result, 3 runs: 25 to 43 s each on 16 vCPUs (AMD EPYC, Intel Xeon).", "r²SCAN+rVV10 elastic constants in VASP, 4 runs (100 atoms): 429 to 742 s each on 16 vCPUs (AMD EPYC, Intel Xeon).", "HSE06 levels in VASP, 3 runs (100 atoms): 55 to 89 s each on 16 vCPUs (AMD EPYC, Intel Xeon).", "r²SCAN optical spectrum in VASP, 3 runs (100 atoms): 210 to 325 s each on 16 vCPUs (AMD EPYC, Intel Xeon)."]}